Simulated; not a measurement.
{"title": "On β-ZrF₄(100) with one added ZrF₄ unit, one Zr atom takes 2 NH₃", "sort": "ligand addition", "process": "A model of a step in thermal atomic layer etching. Materials and reagents are varied systematically, so this pair needn't be a known or workable etch.", "surface": "β-ZrF₄(100) with one added ZrF₄ unit. The reacting atom is the added Zr. As prepared it has 6 F as neighbours, of which 2 F are terminal. But the starting surface here is a rebuilt form that a search found, 0.06 eV below the prepared one in r²SCAN+rVV10, in which the Zr atom has 6 F as neighbours.", "notation": "Each energy is that of its equation's right side less the left, so it's negative where energy is released. What isn't in square brackets is a gas.", "series": [{"series": "On fluorides and fluorinated surfaces, a metal atom takes 2 NH₃", "what_changes": "the surface", "here": "β-ZrF₄(100) with one added ZrF₄ unit"}, {"series": "On surfaces of ZrF₄, a metal atom takes 2 NH₃", "what_changes": "the face or the site", "here": "β-ZrF₄(100) with one added ZrF₄ unit"}, {"series": "On β-ZrF₄(100) with one added ZrF₄ unit, one Zr atom takes 2 of a neutral base", "what_changes": "the ligand", "here": "NH₃"}, {"series": "On β-ZrF₄(100) with one added ZrF₄ unit, one Zr atom takes one NH₃ after another", "what_changes": "their number", "here": 2}], "method": {"slab": "The slab was cut from the crystal, at r²SCAN+rVV10's lattice, as a stoichiometric and nonpolar one whose ending the learned potential PET-MAD chose. Both its sides were relaxed in r²SCAN+rVV10 before its lowest atoms were held. One formula unit was then put on top, in the lowest place that the potential found, as a model of a rough surface. A search with that potential then led to a lower form of its top, which DFT confirmed and relaxed. For this record DFT relaxed all but the 54 held atoms of the slab's 165 (Zr₃₃F₁₃₂), in a periodic cell of 12.59 by 12.59 Å at 75° (1.54 nm²) that is 35 Å high.", "dft": "Plane-wave PAW DFT in our DFT code, with a cutoff of 570 eV (around which the plane waves fade out), the Γ point alone, Gaussian smearing of 0.02 eV and a dipole correction. Each gas is one molecule in a box, at the same cutoff. Structures were converged on r²SCAN+rVV10's own forces, to 0.03 eV/Å unless a doubt says otherwise, by our optimiser, in which a learned potential only chooses the next point. Each energy is then a single point with a search for lower electronic states, magnetic ones included. The values in HSE06-D3(BJ), rev-vdW-DF2, RPBE and ωB97M-V are such single points on r²SCAN+rVV10's structures, and not those methods' own minima or saddles. RPBE has no dispersion term, so can put a state that dispersion binds, as it does a large adsorbed molecule, far too high.", "search": "Each changed surface was searched with the potential PET-MAD-S 1.6, learned from r²SCAN without spin, with D3(BJ) added, in 192 to 480 relaxations from random starts, short hot dynamics, ligands placed anew and hops of anions. Only forms in which every ligand is whole and bonded to the reacting atom, and no other metal atom has moved by over 1.6 Å, were counted. Those counts include a deeper search, from new starts and with more moves of anions, for the surface with 2 NH₃ on its Zr atom and the surface without its Zr atom and 4 F. The vacancy was also searched without the limit on moves, which gained 0.1 eV at most. More starts were then made from these states' forms and their relatives' (with other ligands, or more or fewer, on this slab or a like one), and most were first relaxed and ranked with a second learned potential. Such a start led DFT to the given form of [the starting surface]. This record's counts and times leave out that ranking, and the starts that weren't kept. Molecules' shapes and spins were searched with the learned potential OrbMol-v2. DFT relaxed the lowest one or few of each, and its own lowest is given. A lower form may exist.", "crystal": "The bulk crystal is ZrF₄ in the space group C2/c, relaxed in r²SCAN+rVV10, with a 3×3×4 mesh of k-points."}, "known_errors": ["This sort of step hasn't been checked against measurements on surfaces.", "A search with twice the effort and another seed led DFT to a form of one of the changed surfaces over 0.1 eV lower in 11 of 46 repeated cases (by up to 1.33 eV). Those repeats were made without any deeper search. On halides, slabs with 1.5 to 2.1 times the atoms changed 12 cases' energies by 0.076 eV on average (2.1% of their mean size), and by at most 0.22. VASP, on the same structures and where it found the same total moments, changed 26 cases' energies by 0.035 eV on average (1.3% of their mean size), and by at most 0.18. A finer k-mesh changed 24 cases' energies by 0.007 eV on average (0.2% of their mean size), and by at most 0.08.", "With two or more ligands on the atom, one search alone can miss a far lower form. ", "Molecules and crystals passed our check of the changes between like cases, against measured or tabulated enthalpies, which include the vibrations that these energies lack. r²SCAN+rVV10's mean errors, with their shares of the enthalpies' mean size, were 0.17 eV (5%) for 19 sublimations of halides, 0.10 eV (9%) for 13 gaseous dimers and adducts, 0.31 eV (33%) for 9 gas reactions that each exchange two to four F for Cl (half of it from InF₃ alone) and 0.33 eV (35%) for 4 reactions that form gaseous acetylacetonates. In the first two groups its values mostly lie above the enthalpies. On r²SCAN+rVV10's structures the four shares were 4, 8, 50 and 52% in HSE06-D3(BJ); 11, 10, 39 and 46% in rev-vdW-DF2; 43, 42, 41 and 53% in RPBE; 4, 5, 35 and 24% in ωB97M-V.", "Energies are electronic ones, extrapolated to no smearing, with no zero-point, thermal or entropy terms and no spin–orbit coupling. They hold for this slab and coverage, and the slab's size wasn't varied for this case.", "These are differences between minima. No barrier was calculated, nor any decomposition of the ligands, and each gas is the one written molecule, though some would condense or form larger ones."], "values": [{"quantity": "energy to take up the last ligand", "definition": "[the surface with 1 NH₃ on its Zr atom] + NH₃ → [the surface with 2 NH₃ on its Zr atom]", "eV": {"r²SCAN+rVV10": -1.53, "HSE06-D3(BJ)": -1.42, "rev-vdW-DF2": -1.37, "RPBE": -0.81, "ωB97M-V": -1.53}, "agreement": "The 4 methods with dispersion agree on the sign, and span 0.16 eV, or 10% of r²SCAN+rVV10's value. RPBE, without dispersion, has the same sign as r²SCAN+rVV10."}, {"quantity": "energy for the atom to leave with its ligands", "definition": "[the surface with 2 NH₃ on its Zr atom] → [the surface without its Zr atom and 4 F] + ZrF₄(NH₃)₂", "eV": {"r²SCAN+rVV10": 3.27, "HSE06-D3(BJ)": 2.8, "rev-vdW-DF2": 2.41, "RPBE": 0.12, "ωB97M-V": 3.23}, "agreement": "The 4 methods with dispersion agree on the sign, and span 0.86 eV, or 26% of r²SCAN+rVV10's value. RPBE, without dispersion, has the same sign as r²SCAN+rVV10."}, {"quantity": "energy for the atom to leave as its plain halide", "definition": "[the starting surface] → [the surface without its Zr atom and 4 F] + ZrF₄", "eV": {"r²SCAN+rVV10": 2.1, "HSE06-D3(BJ)": 1.54, "rev-vdW-DF2": 1.21, "RPBE": -0.87, "ωB97M-V": 2.12}, "agreement": "The 4 methods with dispersion agree on the sign, and span 0.91 eV, or 43% of r²SCAN+rVV10's value. RPBE, without dispersion, has the opposite sign to r²SCAN+rVV10."}, {"quantity": "energy of the whole removal from this site", "definition": "[the starting surface] + 2 NH₃ → [the surface without its Zr atom and 4 F] + ZrF₄(NH₃)₂", "eV": {"r²SCAN+rVV10": 0.18, "HSE06-D3(BJ)": -0.25, "rev-vdW-DF2": -0.47, "RPBE": -2.01, "ωB97M-V": 0.21}, "agreement": "The 4 methods with dispersion disagree on the sign, and span 0.68 eV, at least twice the size of r²SCAN+rVV10's value. RPBE, without dispersion, has the opposite sign to r²SCAN+rVV10."}, {"quantity": "energy of the whole removal from the bulk crystal", "definition": "[one Zr atom's share of the bulk crystal] + 2 NH₃ → ZrF₄(NH₃)₂", "eV": {"r²SCAN+rVV10": 0.67, "HSE06-D3(BJ)": 0.5, "rev-vdW-DF2": 0.21, "RPBE": -0.77, "ωB97M-V": 0.72}, "agreement": "The 4 methods with dispersion agree on the sign, and span 0.51 eV, or 76% of r²SCAN+rVV10's value. RPBE, without dispersion, has the opposite sign to r²SCAN+rVV10."}], "notes": ["HSE06-D3(BJ), rev-vdW-DF2 and above all RPBE put the prepared surface below the rebuilt one, which shifts their values wherever only one side is rebuilt.", "With 1 NH₃, 1 of the surface's own F has gone to a new site, and that state's energy includes this, on which the methods can differ much.", "With 2 NH₃, 1 of the surface's own F has gone to a new site, and that state's energy includes this, on which the methods can differ much."], "states": {"about": "All of these are r²SCAN+rVV10's, unless a key names another method. An atom's number is its place in the cell, and a bonded neighbour is any atom within about 1.3 times the sum of the covalent radii. A slab's gap and edges are those of the whole thin slab at its k-points, surface states and underside included, so they aren't the material's own. Where a molecule has no bound empty level, its LUMO is a state of its box. The dipole is the whole cell's, and is positive where its positive end is on top. Numbers differ from state to state. Positions are those of the reacting atom, its ligands and their bonded neighbours, or of the atoms around a vacancy, with the vacuum along +z.", "each": [{"state": "the starting surface", "formula": "Zr₃₃F₁₃₂", "other_starts_relaxed_by_dft_lie_higher_by_eV": [0.06], "bonded_neighbours_Å": {"Zr161": "F164 1.88, F146 2.00, F165 2.04, F162 2.07, F141 2.07, F163 2.08"}, "bonds_that_tie_it_to_the_surface_Å": {"Zr161": [2.0, 2.04, 2.07, 2.07, 2.08]}, "bader_charges_e": {"Zr161": 2.88}, "gap_eV": {"r²SCAN+rVV10": 5.35, "HSE06-D3(BJ)": 6.89}, "band_edges_from_the_vacuum_eV": {"r²SCAN+rVV10": {"highest_filled": -10.2, "lowest_empty": -4.84}, "HSE06-D3(BJ)": {"highest_filled": -11.37, "lowest_empty": -4.48}}, "dipole_e_Å": 0.36, "positions_Å": "F141 9.02 8.54 17.37; F146 10.94 7.50 18.76; Zr161 9.47 8.69 19.39; F162 7.69 9.72 19.18; F163 10.50 10.39 18.79; F164 9.75 8.88 21.24; F165 8.31 7.00 19.41"}, {"state": "the surface with 1 NH₃ on its Zr atom", "formula": "Zr₃₃NH₃F₁₃₂", "other_starts_relaxed_by_dft_lie_higher_by_eV": [0.0, 0.06, 0.06], "bonded_neighbours_Å": {"Zr161": "F164 1.89, F162 1.98, F146 2.02, F165 2.05, F141 2.10, N166 2.32"}, "bonds_that_tie_it_to_the_surface_Å": {"Zr161": [1.98, 2.02, 2.05, 2.1]}, "ligands'_bonds_to_metal_atoms_Å": ["NH₃: N166–Zr161 2.32"], "rise_from_its_starting_place_Å": 0.3, "bader_charges_e": {"Zr161": 2.83, "N166": -1.2, "sum over the ligands": 0.14}, "gap_eV": {"r²SCAN+rVV10": 5.45, "HSE06-D3(BJ)": 6.79}, "dipole_e_Å": 0.8}, {"state": "the surface with 2 NH₃ on its Zr atom", "formula": "Zr₃₃N₂H₆F₁₃₂", "other_starts_relaxed_by_dft_lie_higher_by_eV": [0.0, 0.06, 0.42], "bonded_neighbours_Å": {"Zr161": "F164 1.91, F162 2.01, F146 2.07, F165 2.09, F141 2.16, N166 2.34, N170 2.37"}, "bonds_that_tie_it_to_the_surface_Å": {"Zr161": [2.01, 2.07, 2.09, 2.16]}, "ligands'_bonds_to_metal_atoms_Å": ["NH₃: N166–Zr161 2.34", "NH₃: N170–Zr161 2.37"], "rise_from_its_starting_place_Å": 0.37, "bader_charges_e": {"Zr161": 2.82, "N166": -1.18, "N170": -1.14, "sum over the ligands": 0.27}, "gap_eV": {"r²SCAN+rVV10": 5.37, "HSE06-D3(BJ)": 6.66}, "band_edges_from_the_vacuum_eV": {"r²SCAN+rVV10": {"highest_filled": -9.21, "lowest_empty": -3.84}, "HSE06-D3(BJ)": {"highest_filled": -10.13, "lowest_empty": -3.47}}, "dipole_e_Å": 1.21, "positions_Å": "F141 7.64 9.50 19.17; F146 10.56 7.57 18.30; Zr161 9.50 8.59 19.76; F162 9.96 10.12 18.53; F164 9.02 9.05 21.55; F165 8.22 7.00 19.36; N166 11.58 9.38 20.48; H167 12.34 8.87 20.03; H168 11.72 9.33 21.49; H169 11.69 10.36 20.21; N170 10.51 6.74 20.83; H171 10.04 5.88 20.54; H172 10.48 6.76 21.84; H173 11.47 6.61 20.54"}, {"state": "NH₃", "formula": "NH₃", "bader_charges_e": {"N1": -1.05}}, {"state": "the surface without its Zr atom and 4 F", "formula": "Zr₃₂F₁₂₈", "other_starts_relaxed_by_dft_lie_higher_by_eV": [0.28], "bonded_neighbours_Å": {"F141": "Zr21 1.88", "F160": "Zr23 1.87", "Zr21": "F141 1.88, F142 1.91, F114 2.12, F111 2.14, F127 2.17, F110 2.21, F128 2.25", "Zr30": "F147 1.87, F128 2.02, F117 2.04, F134 2.04, F139 2.05, F109 2.12", "Zr26": "F148 1.87, F118 2.07, F122 2.08, F120 2.08, F125 2.10, F126 2.15, F121 2.20", "Zr22": "8 F at 2.07 to 2.14"}, "gap_eV": {"r²SCAN+rVV10": 5.56, "HSE06-D3(BJ)": 7.06}, "dipole_e_Å": 0.02, "positions_Å": "Zr21 5.99 9.62 17.95; Zr22 8.85 8.41 15.14; Zr26 12.36 7.21 17.04; Zr30 7.30 5.73 17.91; F141 6.92 10.15 19.50; F160 11.33 11.30 18.92"}, {"state": "ZrF₄(NH₃)₂", "formula": "ZrN₂H₆F₄", "bonded_neighbours_Å": {"Zr1": "F5 1.93, F4 1.93, F3 1.96, F2 1.96, N10 2.45, N6 2.46"}, "bader_charges_e": {"Zr1": 2.77, "F2": -0.74, "F3": -0.74, "F4": -0.72, "F5": -0.72, "N6": -1.12, "N10": -1.12}, "homo_lumo_gap_eV": {"r²SCAN+rVV10": 7.19, "HSE06-D3(BJ)": 8.13}, "positions_Å": "Zr1 9.13 7.87 9.25; F2 8.07 6.24 9.44; F3 8.98 9.76 8.77; F4 10.01 7.97 10.97; F5 10.56 7.28 8.09; N6 7.22 8.62 10.59; H7 7.58 8.69 11.54; H8 6.44 7.97 10.61; H9 6.87 9.54 10.33; N10 7.86 7.80 7.15; H11 7.10 7.13 7.15; H12 8.54 7.49 6.46; H13 7.52 8.70 6.85"}, {"state": "ZrF₄", "formula": "ZrF₄", "bonded_neighbours_Å": {"Zr1": "F5 1.90, F3 1.90, F2 1.90, F4 1.90"}, "bader_charges_e": {"Zr1": 2.75, "F5": -0.69}}]}, "run_times": ["r²SCAN+rVV10 relaxation in our DFT code, with the learned potential PET-MAD choosing the steps, 14 runs (160 to 173 atoms): 61 to 470 s each on 16 vCPUs (AMD EPYC, AMD EPYC 9755, Intel Xeon).", "r²SCAN+rVV10 single point in our DFT code, with a search for lower electronic states, 14 runs (160 to 173 atoms): 142 to 325 s each on 16 vCPUs (AMD EPYC, AMD EPYC 9755, Intel Xeon, Intel Xeon 6975P-C).", "search for low forms with the learned potential PET-MAD and D3(BJ), 7 runs (160 to 173 atoms): 2,609 to 5,155 s each on 16 vCPUs (AMD EPYC, Intel Xeon).", "search for low forms with the learned potential PET-MAD and D3(BJ) (165 atoms): 3,458 s on 32 vCPUs (AMD EPYC).", "rev-vdW-DF2 single point in our DFT code, with a search for lower electronic states, 5 runs (160 to 173 atoms): 70 to 187 s each on 16 vCPUs (AMD EPYC, AMD EPYC 9755).", "RPBE single point in our DFT code, with a search for lower electronic states, 5 runs (160 to 173 atoms): 77 to 333 s each on 16 vCPUs (AMD EPYC, AMD EPYC 9755, Intel Xeon).", "HSE06-D3(BJ) single point in our DFT code, with a search for lower electronic states, 3 runs (165 to 173 atoms): 23 to 34 s each on one H100.", "ωB97M-V single point in our DFT code, with a search for lower electronic states, 3 runs (165 to 173 atoms): 79 to 88 s each on one H100.", "a run of our DFT code that needed more memory (169 atoms): 2,481 s on 16 vCPUs (Intel Xeon).", "search for a molecule's low forms with the learned potential OrbMol-v2, 3 runs (5 to 13 atoms): 13 to 29 s each on 8 vCPUs (AMD EPYC, Intel Xeon).", "r²SCAN+rVV10 relaxation of a molecule in our DFT code, with the learned potential OrbMol-v2 choosing the steps, 3 runs (4 to 13 atoms): 15 to 52 s each on 16 vCPUs (AMD EPYC, Intel Xeon).", "r²SCAN+rVV10 single point of a molecule in our DFT code, with a search for lower electronic states, 3 runs (4 to 13 atoms): 36 to 154 s each on 8 vCPUs (AMD EPYC, Intel Xeon).", "rev-vdW-DF2 single point of a molecule in our DFT code, with a search for lower electronic states, 3 runs (4 to 13 atoms): 20 to 64 s each on 8 vCPUs (AMD EPYC, Intel Xeon).", "RPBE single point of a molecule in our DFT code, with a search for lower electronic states, 3 runs (4 to 13 atoms): 12 to 29 s each on 8 vCPUs (AMD EPYC, Intel Xeon).", "HSE06-D3(BJ) single point of a molecule in our DFT code, with a search for lower electronic states (4 atoms): 23 s on 8 vCPUs (AMD EPYC).", "ωB97M-V single point of a molecule in our DFT code, with a search for lower electronic states (4 atoms): 68 s on 8 vCPUs (AMD EPYC).", "HSE06-D3(BJ) single point in our DFT code, with a search for lower electronic states, 2 runs (160 atoms): 21 to 22 s each on one H200.", "ωB97M-V single point in our DFT code, with a search for lower electronic states, 2 runs (160 atoms): 59 to 61 s each on one H200.", "HSE06-D3(BJ) single point of a molecule in our DFT code, with a search for lower electronic states (13 atoms): 34 s on 16 vCPUs (AMD EPYC).", "ωB97M-V single point of a molecule in our DFT code, with a search for lower electronic states (13 atoms): 118 s on 16 vCPUs (AMD EPYC).", "HSE06-D3(BJ) single point of a molecule in our DFT code, with a search for lower electronic states (5 atoms): 12 s on one H200.", "ωB97M-V single point of a molecule in our DFT code, with a search for lower electronic states (5 atoms): 14 s on one H200.", "r²SCAN+rVV10 single point of the bulk crystal in our DFT code, with a search for lower electronic states (30 atoms): 18 s on 16 vCPUs (AMD EPYC).", "rev-vdW-DF2 single point of the bulk crystal in our DFT code, with a search for lower electronic states (30 atoms): 11 s on 16 vCPUs (AMD EPYC).", "RPBE single point of the bulk crystal in our DFT code, with a search for lower electronic states (30 atoms): 10 s on 16 vCPUs (AMD EPYC).", "HSE06-D3(BJ) single point of the bulk crystal in our DFT code, with a search for lower electronic states (30 atoms): 23 s on one H200.", "ωB97M-V single point of the bulk crystal in our DFT code, with a search for lower electronic states (30 atoms): 36 s on one H200."]}